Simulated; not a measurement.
{"formula": "BaNiO3", "space_group": "P6_3/mmc", "property": "thermal expansion", "method": {"name": "harmonic phonons by finite displacements in r²SCAN+U", "program": "Our DFT code for the forces and phonopy 4.13 for the interpolation, with our own scripts for the force constants and sums", "known_error": "In our tests of r²SCAN, 11 of 136 crystals with a measured structure had an imaginary mode, and in 7 crystals whose lowest mode was at 20i to 73i cm⁻¹, VASP's lay within 9 cm⁻¹ of it."}, "notes": ["The remaining notes are on the crystal's structure and ground state.", "In a compound of low-spin Fe, Co or Ni without moments, the gap in r²SCAN+U can be too wide as well as too narrow."], "structure": {"cell": {"a": 5.65, "c": 4.779}, "sites": [["Ba", "2c", "1/3", "2/3", 0.25], ["Ni", "2a", 0, 0, 0], ["O", "6h", 0.8532, 0.7064, 0.25]], "relaxed_in": "r²SCAN+U (U = 2.4 eV on Ni)", "starting_structure": "a measured one from the Crystallography Open Database"}, "values": {"mean_linear_expansion_at_300_K_1e-6_per_K": null}, "ground_state": {"method": "r²SCAN+U", "program": "our DFT code", "energy_above_hull_meV_per_atom": 0, "magnetic_order": "none"}, "notes_on_the_results": {"notes": ["No expansion was calculated, since the quasi-harmonic approximation needs every phonon to be real.", "There are imaginary modes at 1 of the 6 wavevectors that were calculated. The lowest calculated mode is 18i cm⁻¹ at M. It has 54% of its kinetic energy on Ni and 46% on O, and moves the atoms mostly along c. So the crystal would probably distort at 0 K, unless zero-point motion prevents it. Heat can make such a structure stable, which harmonic phonons can't show."]}, "run_times": {"this_property": ["Our DFT code, r²SCAN+U single point (10 atoms, 288 k-points): 15 s on 4 vCPUs (AMD EPYC).", "Our DFT code, r²SCAN+U single point, 26 runs: from 10 s (10 atoms, 288 k-points) to 49 s (40 atoms, 72 k-points) on 16 vCPUs, summing to 11 min.", "Our DFT code, r²SCAN+U DFPT permittivity and Born charges with their ground state (10 atoms, 150 k-points, 6×6×6 k-mesh for the field's response in a reduced basis, 10×10×10 k-mesh for the sum of the electric susceptibility): 2.0 min on 16 vCPUs (Intel Xeon).", "phonopy, phonon spectrum and thermal properties from given force constants (10 atoms): 3 s on 4 vCPUs (AMD EPYC).", "phonopy, phonon density of states from given force constants (10 atoms): 2 s on 4 vCPUs (AMD EPYC).", "Together these used 3.6 vCPU-hours."]}}